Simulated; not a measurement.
{"formula": "MnTi2GeO6", "space_group": "R3", "property": "infrared spectrum", "method": {"name": "r²SCAN+U (U = 1.7 eV on Mn and 1.4 eV on Ti), from the harmonic vibrations at Γ and the Born charges, with those charges from Berry phases, and with the electronic permittivity in HSE06", "program": "dft", "known_error": "In our tests of r²SCAN on 200 measured infrared and Raman lines of 41 crystals, half of the frequencies were within 1.6% and nine in ten within 7%, soft ones worst, but no intensity was compared with a measurement; none of those tests was on a magnet."}, "notes": ["In our tests HSE06's electronic permittivity was 5% below the measured one in MnO, and 7 to 25% below PBEsol+U's in four oxides.", "By symmetry, the optical modes are 9A + 9E, seen in both Raman and infrared spectra.", "Only a few kinds of bond are examined in naming a mode's motion, so it may also stretch others.", "The magnetic order has less symmetry than the atoms, and the modes are averaged over its domains, so any splitting that it causes is left out.", "The lines are at their harmonic, transverse frequencies. Stability away from Γ wasn't calculated. Intensities are areas, averaged over directions and for a mole of the formula as it's written. A relative one has the largest as 100. Brackets give the direction of the field that is absorbed. Only the main shares of the kinetic energy are given.", "The remaining notes are on the crystal's structure and ground state.", "In our tests on oxides, the gap in r²SCAN with a U missed measured ones by 0.5 eV on average, and was about as often too wide as too narrow.", "r²SCAN+U can choose the wrong magnetic order, or give one to a crystal that really has none."], "values": {"infrared_active_lines": 18, "strongest_line_cm-1": 284, "its_intensity_km_per_mol": 5286, "total_intensity_km_per_mol": 14468, "highest_polar_longitudinal_frequency_cm-1": 736, "lines": [{"frequency_cm-1": 145, "symmetry": "A (∥ c)", "relative_intensity": 3, "raman_active": true, "kinetic_energy": "Mn 69%, Ge 16%"}, {"frequency_cm-1": 156, "symmetry": "E (⊥ c)", "relative_intensity": 3, "raman_active": true, "kinetic_energy": "Mn 68%, Ge 17%"}, {"frequency_cm-1": 172, "symmetry": "A (∥ c)", "relative_intensity": 8, "raman_active": true, "kinetic_energy": "Ti 67%, O 17%"}, {"frequency_cm-1": 184, "symmetry": "E (⊥ c)", "relative_intensity": 34, "raman_active": true, "kinetic_energy": "Ge 54%, O 30%"}, {"frequency_cm-1": 212, "symmetry": "A (∥ c)", "relative_intensity": 3, "raman_active": true, "kinetic_energy": "Ge 46%, Ti 29%, O 25%"}, {"frequency_cm-1": 222, "symmetry": "E (⊥ c)", "relative_intensity": 4, "raman_active": true, "kinetic_energy": "O 86%"}, {"frequency_cm-1": 284, "symmetry": "E (⊥ c)", "relative_intensity": 100, "raman_active": true, "kinetic_energy": "O 51%, Ti 47%", "motion": "stretches Ti–O"}, {"frequency_cm-1": 316, "symmetry": "A (∥ c)", "relative_intensity": 5, "raman_active": true, "kinetic_energy": "O 98%"}, {"frequency_cm-1": 332, "symmetry": "E (⊥ c)", "relative_intensity": 17, "raman_active": true, "kinetic_energy": "O 61%, Ti 35%", "motion": "stretches Ti–O"}, {"frequency_cm-1": 359, "symmetry": "A (∥ c)", "relative_intensity": 0, "raman_active": true, "kinetic_energy": "O 73%, Ti 17%"}, {"frequency_cm-1": 381, "symmetry": "E (⊥ c)", "relative_intensity": 28, "raman_active": true, "kinetic_energy": "O 71%, Ti 26%", "motion": "stretches Ti–O"}, {"frequency_cm-1": 426, "symmetry": "E (⊥ c)", "relative_intensity": 3, "raman_active": true, "kinetic_energy": "O 92%", "motion": "stretches Ti–O"}, {"frequency_cm-1": 442, "symmetry": "A (∥ c)", "relative_intensity": 1, "raman_active": true, "kinetic_energy": "O 95%", "motion": "stretches Ti–O"}, {"frequency_cm-1": 464, "symmetry": "E (⊥ c)", "relative_intensity": 5, "raman_active": true, "kinetic_energy": "O 86%"}, {"frequency_cm-1": 500, "symmetry": "A (∥ c)", "relative_intensity": 33, "raman_active": true, "kinetic_energy": "O 59%, Ti 40%", "motion": "stretches Ti–O"}, {"frequency_cm-1": 577, "symmetry": "E (⊥ c)", "relative_intensity": 23, "raman_active": true, "kinetic_energy": "O 81%, Ti 19%", "motion": "stretches Ti–O"}, {"frequency_cm-1": 619, "symmetry": "A (∥ c)", "relative_intensity": 0, "raman_active": true, "kinetic_energy": "O 99%", "motion": "stretches Ti–O"}, {"frequency_cm-1": 673, "symmetry": "A (∥ c)", "relative_intensity": 5, "raman_active": true, "kinetic_energy": "O 96%", "motion": "stretches Ti–O"}]}, "structure": {"cell": {"a": 5.102, "c": 15.577}, "sites": [["Mn", "3a", 0, 0, 0], ["Ti", "3a", 0, 0, 0.2087], ["Ti", "3a", 0, 0, 0.5208], ["Ge", "3a", 0, 0, 0.7392], ["O", "9b", 0.0104, 0.3666, 0.7883], ["O", "9b", 0.0209, 0.6817, 0.2606]], "relaxed_in": "r²SCAN+U (U = 1.7 eV on Mn and 1.4 eV on Ti)", "starting_structure": "a calculated one, made by putting other elements into a structure from the Materials Project or the Crystallography Open Database and relaxing it with the learned potential PET-OMat"}, "ground_state": {"method": "r²SCAN+U", "program": "dft", "energy_above_hull_meV_per_atom": 142, "magnetic_order": "antiferromagnetic"}, "notes_on_the_results": {"notes": ["The Born charges, as means over directions and each element's atoms, are 2.85 for Mn, 5.33 for Ti, 3.09 for Ge and −2.77 for O. A line's dipole needn't follow from the mean Born charges, since their principal values run from 3.26 to 6.28 for Ti and from −4.24 to −1.14 for O."]}, "run_times": {"this_property": ["r²SCAN+U finite-difference Γ-point phonons with their ground state (20 atoms, 80 k-points, spin-polarised): 9.9 min on 16 vCPUs (AMD EPYC).", "r²SCAN+U single point with Berry-phase polarisation, 61 runs (20 atoms, 120 k-points, spin-polarised): 13 to 78 s each on 16 vCPUs, summing to 32 min.", "HSE06 single point (20 atoms, 18 k-points, spin-polarised): 20 s on 16 vCPUs (AMD EPYC).", "HSE06 DFPT permittivity and Born charges with their ground state (20 atoms, 18 k-points, further k-points of its own for the field's response, spin-polarised): 6.7 min on 16 vCPUs (AMD EPYC).", "Together these used 13 vCPU-hours."]}}